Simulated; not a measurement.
{"what": "The passage of one Cs atom through monolayer 1T-HfS₂ with one S vacancy in the upper face.", "series": ["Metals through monolayer 1T-HfS₂ with one S vacancy in the upper face (the metal changes)", "Cs through openings in monolayer 1T-HfS₂ (the opening changes)", "Cs through sheets with one chalcogen vacancy in the upper face (the sheet changes)"], "method": "Plane-wave PAW DFT in our DFT code, with a smooth cutoff about 330 eV, Gaussian smearing of 0.01 eV, a dipole correction and a search for lower electronic states at each minimum and top. Structures, and every value that names no other method, are from r²SCAN+rVV10 on Γ alone, at its own lattice constant. The values of HSE06+rVV10, rev-vdW-DF2, RPBE are single points at those structures, and not their own minima or saddles. HSE06's rVV10 has our DFT code's own fitted damping. RPBE has no dispersion. VASP 6.6.1 repeated r²SCAN+rVV10's single points with its own PAW datasets, at 600 eV. Each value under energies includes the change that r²SCAN+rVV10 gave on a Γ-centred 3×3 k-mesh. The periodic cell is neutral, with one guest, and the sheet free-standing, with no substrate, metal film or field. Energies are static, with no zero-point or thermal terms, and with collinear spin and no spin–orbit coupling.", "search": "The learned potential PET-MAD-S 1.6 proposed the structures: it dropped the atom on up to ten spots of each face (or of one, where they're alike) and put it at 16 random places in the sheet, all within 2.7 Å of the defect's middle, and relaxed 15 ways through, of which 3 had their minima relaxed in DFT. The minima and tops given here were then relaxed in r²SCAN+rVV10, with every atom free and the cell fixed, the tops by a climbing elastic band. The atom was also dropped into the widest channel in r²SCAN+rVV10 itself. The path is the lowest over all those hops, which may be joined through copies by symmetry. Hops that looked far lower than the highest weren't climbed. No path was tried on which the atom stays behind in place of one of the sheet's, so a lower route may exist. The landings and the path were chosen on the coarser k-mesh. In choosing the deepest minimum, one more within 0.15 eV of the lowest was also compared on the finer one.", "lab_check": "The barriers are unchecked, as we found no measured one for a metal's passage through a known opening. Against related measurements, mostly on supported sheets or bulk crystals, r²SCAN+rVV10 missed two of our marks. Taking a top under the free atom's energy plus 0.3 eV as passable, it gave 4 of 5 reported outcomes (3 of them inferred with DFT's help), but not the only one that was blocked, Au at bilayer silica. For K on graphene it gave a binding 46% (0.46 eV) stronger, and a height just over 7% lower, than those on graphite, against marks of 25% and 7%. It met our marks on 6 bond lengths in graphene's holes (1.2% off on average; 4 are EXAFS fits of N-doped carbon powders) and on adatoms' sites and magnetism (5 of 6 right, but not Co's site).", "known_errors": "The search can miss a lower path or minimum. A second one, with other random starts and twice the effort, moved 5 of 58 random cases' barriers by over 0.1 eV: one down by 0.4 eV (53%), and four up by 8 to 14%. Another learned potential led DFT to a barrier over 0.1 eV lower in 2 of 27 (by 4 to 5%), and to such a deeper minimum in 1 of 28 (by 7% of its binding). Cells about twice as large moved 10 barriers by 0.05 eV on average (1.5% of their mean, but 45% of the smallest), and their binding energies by up to 7%, though the cases that depend most on the k-mesh weren't among them. In 4 cases VASP, on the same structures, differed by up to 0.02 eV in the barrier (at most 8%) and up to 0.13 eV in the binding energy (29% of that one).", "definitions": "A minimum counts if the guest has pulled none of the sheet's atoms from its place and lies within 3.5 Å of the defect's axis, or else only where no other was found. A landing is the lowest such one that an atom dropped from that side relaxed into, which can lie within the sheet, or at which the proposed paths stopped at over 1.9 Å from the middle on that side, if the way from there has the same top. A barrier is the path's top over that landing, so it leaves out the energy to get away again afterwards. The binding energy is the free atom's and the empty sheet's, less that of the deepest minimum that counts, which needn't lie on the path. A height is over the sheet's middle plane, as that lies about the atom. The solid metal is bcc Cs.", "doubts": ["Some of these results are doubtful; see the notes after them."], "empty_sheet": {"cell": "Hf16S31", "unstrained_lattice_constant_A": 3.633, "faces_are_alike": false, "widest_straight_channel_radius_to_the_nuclei_A": 2.03, "cell_moment_muB": {"r²SCAN+rVV10": 0.0, "HSE06+rVV10": 0.0, "rev-vdW-DF2": 0.0, "RPBE": 0.0, "r²SCAN+rVV10 in VASP": 0.0}, "highest_filled_and_lowest_empty_level_from_the_upper_vacuum_eV": {"r²SCAN+rVV10": [-5.13, -4.97], "HSE06+rVV10": [-5.17, -4.81]}, "about": "This is the lowest form that was found from starts near the plain cut. One whose atoms have hopped to other sites could be lower.", "largest_move_as_the_opening_relaxed_A": 0.41}, "free_atom_moment_muB": {"r²SCAN+rVV10": 1.0, "HSE06+rVV10": 1.0, "rev-vdW-DF2": 1.0, "RPBE": 1.0, "r²SCAN+rVV10 in VASP": 1.0}, "energies": {"barrier_from_above_eV": {"r²SCAN+rVV10": 6.29, "HSE06+rVV10": 6.04, "rev-vdW-DF2": 5.74, "RPBE": 6.18, "r²SCAN+rVV10 in VASP": 6.3}, "barrier_from_below_eV": {"r²SCAN+rVV10": 6.13, "HSE06+rVV10": 5.83, "rev-vdW-DF2": 5.69, "RPBE": 6.11, "r²SCAN+rVV10 in VASP": 6.14}, "binding_energy_eV": {"r²SCAN+rVV10": 2.89, "HSE06+rVV10": 2.83, "rev-vdW-DF2": 2.63, "RPBE": 2.28, "r²SCAN+rVV10 in VASP": 2.9}, "top_over_the_free_atom_eV": {"r²SCAN+rVV10": 3.4, "HSE06+rVV10": 3.21, "rev-vdW-DF2": 3.11, "RPBE": 3.9, "r²SCAN+rVV10 in VASP": 3.41}, "deepest_minimum_over_the_solid_metal_eV": {"r²SCAN+rVV10": -2.12}, "top_over_the_solid_metal_eV": {"r²SCAN+rVV10": 4.17}, "deepest_minimum_over_an_adatom_on_the_perfect_sheet_eV": {"r²SCAN+rVV10": 0.11, "HSE06+rVV10": 0.06, "rev-vdW-DF2": 0.22, "RPBE": 0.19}, "top_over_an_adatom_on_the_perfect_sheet_eV": {"r²SCAN+rVV10": 6.4, "HSE06+rVV10": 6.1, "rev-vdW-DF2": 5.95, "RPBE": 6.37}}, "agreement": {"barrier_from_above": "The 4 functionals span 0.55 eV (9% of r²SCAN+rVV10's value), and agree on the sign.", "binding_energy": "The 4 functionals span 0.61 eV (21% of r²SCAN+rVV10's value), and agree on the sign.", "top_over_the_free_atom": "The 4 functionals span 0.79 eV (23% of r²SCAN+rVV10's value), and agree on the sign."}, "rates": {"about": "log₁₀ of the passages a second of an atom at the upper landing, by Arrhenius's law with an assumed, and not calculated, attempt frequency of 10¹³ per second. It leaves out getting away on the far side, and the atom's leaving by easier ways.", "at_100_C": {"r²SCAN+rVV10": -72.0, "HSE06+rVV10": -68.6, "rev-vdW-DF2": -64.5, "RPBE": -70.5, "spread_in_decades": 7.4}, "at_400_C": {"r²SCAN+rVV10": -34.1, "HSE06+rVV10": -32.2, "rev-vdW-DF2": -30.0, "RPBE": -33.3, "spread_in_decades": 4.1}}, "landing_from_above": {"height_A": 3.45, "nearest_neighbours_A": {"S": [3.95, 3.95, 3.96, 3.96, 3.98, 3.99], "Hf": [4.28, 4.3, 4.3]}, "guest_hirshfeld_moment_muB": 0.08, "guest_bader_charge_e": 0.87, "largest_move_of_a_sheet_atom_A": 0.18, "cell_moment_muB": {"r²SCAN+rVV10": 1.0, "HSE06+rVV10": 1.0, "rev-vdW-DF2": 1.0, "RPBE": 1.0, "r²SCAN+rVV10 in VASP": 1.0}, "highest_filled_and_lowest_empty_level_from_the_upper_vacuum_eV": {"r²SCAN+rVV10": [-4.01, -3.92], "HSE06+rVV10": [-4.05, -3.79]}}, "landing_from_below": {"height_A": -4.06, "nearest_neighbours_A": {"S": [3.4, 3.4, 3.41]}, "guest_hirshfeld_moment_muB": 0.0, "guest_bader_charge_e": 0.9, "largest_move_of_a_sheet_atom_A": 0.08, "cell_moment_muB": {"r²SCAN+rVV10": 1.0, "HSE06+rVV10": 1.0, "rev-vdW-DF2": 1.0, "RPBE": 1.0, "r²SCAN+rVV10 in VASP": 1.0}, "highest_filled_and_lowest_empty_level_from_the_upper_vacuum_eV": {"r²SCAN+rVV10": [-5.1, -5.02], "HSE06+rVV10": [-5.12, -4.87]}}, "top_of_the_path": {"height_A": -0.77, "nearest_neighbours_A": {"S": [2.99, 3.01, 3.03, 3.47, 3.59, 3.62], "Hf": [3.57, 3.66, 3.66, 3.82, 3.89, 4.23]}, "guest_hirshfeld_moment_muB": 0.0, "guest_bader_charge_e": 0.73, "sheet_bonds_opened": ["Hf–S from 2.51 to 5.78 Å", "Hf–S from 2.51 to 5.69 Å", "Hf–S from 2.54 to 3.83 Å"], "sheet_bonds_made": ["Hf–S from 4.25 to 2.40 Å"], "largest_move_of_a_sheet_atom_A": 2.6, "cell_moment_muB": {"r²SCAN+rVV10": 1.0, "HSE06+rVV10": 1.0, "rev-vdW-DF2": 1.0, "RPBE": 1.0, "r²SCAN+rVV10 in VASP": 1.0}, "about_the_moments": "On the finer k-mesh r²SCAN+rVV10 gives the cell 0.56 μB, so these moments, and the splitting of any levels, come partly from the coarser one.", "highest_filled_and_lowest_empty_level_from_the_upper_vacuum_eV": {"r²SCAN+rVV10": [-4.83, -4.64], "HSE06+rVV10": [-4.89, -4.51]}, "energy_of_bending_the_sheet_alone_eV": 5.02}, "path": {"about": "From above to below, in r²SCAN+rVV10, without the finer mesh. Energies count from the landing from above, and the images' include the smearing's entropy.", "steps": [{"minimum_eV": 0.0, "height_A": 3.45, "nearest_neighbours_A": {"S": [3.95, 3.95, 3.96, 3.96, 3.98, 3.99], "Hf": [4.28, 4.3, 4.3]}}, {"hop": "climbed", "top_eV": 6.03, "images_height_A": [3.45, 3.06, 2.77, 0.98, -0.77, -3.31, -4.25, -4.15, -4.06], "images_eV": [0.0, 1.52, 3.15, 4.57, 6.03, 3.5, 2.51, 0.2, 0.06], "images_cell_moment_muB": [1.0, 1.0, 1.0, 1.0, 1.0, 1.0, 1.0, 1.0, 1.0]}, {"minimum_eV": 0.06, "height_A": -4.06, "nearest_neighbours_A": {"S": [3.4, 3.4, 3.41]}}], "crosses_this_far_from_the_axis_A": 1.6, "higher_paths_tops_eV": [6.86, 7.22]}, "structures": {"about": "Cartesian positions in Å, from r²SCAN+rVV10, of the guest and of 24 of the sheet's atoms about its way.", "cell": [[14.533, 0.0, 0.0], [-7.267, 12.586, 0.0], [0.0, 0.0, 17.0]], "empty": ["Hf -2.09 1.21 -0.27", "S -1.76 -1.01 -1.39", "S -1.82 3.06 1.38", "S -3.79 2.19 -1.58", "Hf 1.86 -5.30 0.06", "Hf 0.00 -2.41 -0.27", "S 1.74 -3.10 1.38", "S 0.00 -4.37 -1.58", "Hf 2.09 1.21 -0.27", "S 3.56 0.04 1.38", "S 1.76 -1.01 -1.39", "Hf 0.00 4.20 0.01", "S 1.82 3.06 1.38", "S 0.00 2.03 -1.39", "Hf 3.64 -2.10 0.01", "S 3.63 -4.21 -1.41", "S 3.79 2.19 -1.58", "S -3.56 0.04 1.38", "S -5.46 -1.04 -1.41", "Hf -1.86 -5.30 0.06", "S 0.00 -6.28 1.50", "Hf -3.64 -2.10 0.01", "S -1.74 -3.10 1.38", "S -3.63 -4.21 -1.41"], "landing_from_above": ["Cs -0.01 -0.02 3.28", "Hf -1.98 1.14 -0.36", "S -1.83 -1.06 -1.56", "S -1.76 2.99 1.35", "S -3.79 2.18 -1.53", "Hf 1.84 -5.28 0.09", "Hf 0.00 -2.28 -0.36", "S 1.71 -3.02 1.36", "S 0.00 -4.37 -1.53", "Hf 1.98 1.14 -0.36", "S 3.47 0.03 1.37", "S 1.83 -1.06 -1.56", "Hf 0.00 4.22 -0.04", "S 1.76 2.99 1.35", "S 0.00 2.10 -1.56", "Hf 3.65 -2.10 -0.02", "S 3.62 -4.23 -1.41", "S 3.79 2.18 -1.53", "S -3.47 0.03 1.37", "S -5.47 -1.02 -1.39", "Hf -1.84 -5.28 0.09", "S 0.00 -6.25 1.57", "Hf -3.65 -2.10 -0.02", "S -1.71 -3.02 1.36", "S -3.62 -4.23 -1.41"], "landing_from_below": ["Cs 0.00 0.00 -4.11", "Hf -2.10 1.22 -0.21", "S -1.75 -1.01 -1.37", "S -1.82 3.08 1.40", "S -3.76 2.17 -1.58", "Hf 1.86 -5.31 0.05", "Hf -0.01 -2.43 -0.19", "S 1.76 -3.11 1.40", "S 0.00 -4.35 -1.57", "Hf 2.10 1.22 -0.20", "S 3.57 0.03 1.39", "S 1.75 -1.01 -1.37", "Hf 0.00 4.24 0.03", "S 1.81 3.08 1.41", "S 0.00 2.02 -1.37", "Hf 3.68 -2.12 0.03", "S 3.63 -4.20 -1.42", "S 3.76 2.17 -1.57", "S -3.58 0.04 1.39", "S -5.45 -1.05 -1.44", "Hf -1.86 -5.32 0.05", "S 0.00 -6.28 1.48", "Hf -3.67 -2.12 0.03", "S -1.76 -3.11 1.41", "S -3.63 -4.20 -1.43"], "top_of_the_path": ["Cs -0.06 -1.62 -0.98", "Hf -2.23 1.21 -0.76", "S -2.67 -0.70 -2.20", "S -1.75 2.89 1.14", "S -4.03 2.40 -1.66", "Hf 2.18 -5.34 0.30", "Hf -0.11 -4.16 1.66", "S 2.02 -3.05 1.57", "S 0.05 -4.62 -0.76", "Hf 2.24 1.21 -0.61", "S 3.44 0.12 1.27", "S 2.62 -0.74 -1.98", "Hf 0.02 4.13 -0.18", "S 1.79 3.00 1.20", "S 0.04 1.94 -1.64", "Hf 3.72 -2.00 -0.14", "S 3.65 -4.18 -1.40", "S 4.03 2.37 -1.59", "S -3.42 0.05 1.09", "S -5.76 -0.89 -1.46", "Hf -2.28 -5.15 -0.26", "S 0.45 -6.45 2.10", "Hf -3.82 -1.96 -0.40", "S -2.21 -3.08 1.31", "S -3.85 -4.14 -1.76"]}, "notes_on_the_results": {"doubts": ["The finer k-mesh moved r²SCAN+rVV10's barrier from 6.03 to 6.29 eV, so it probably depends on the cell's size too. On that mesh the guest leaves a band partly filled, which at this coverage costs an energy that a lone atom wouldn't pay."]}, "run_times": ["relaxation with r²SCAN+rVV10 in our DFT code (3 atoms): 8 s on 8 vCPUs (AMD EPYC).", "starting structures, relaxed by the learned potential PET-MAD-S 1.6 (47 atoms): 39 s on 4 vCPUs (AMD EPYC).", "r²SCAN+rVV10 relaxations in our DFT code, with searches for lower electronic states, 23 runs (47 to 48 atoms): 51 to 240 s each on 16 vCPUs (AMD EPYC, AMD EPYC 9755, Intel Xeon).", "a search for resting places and paths, by the learned potential PET-MAD-S 1.6 (48 atoms): 551 s on 8 vCPUs (Intel Xeon).", "r²SCAN+rVV10 climbing elastic band in our DFT code, with a search for lower electronic states at its top, 3 runs (48 atoms): 565 to 852 s each on 16 vCPUs (AMD EPYC).", "single points in our DFT code, with searches for lower electronic states, by r²SCAN+rVV10, rev-vdW-DF2, RPBE, 6 runs (1 to 48 atoms): 49 to 921 s each on 16 vCPUs (AMD EPYC, Intel Xeon, Intel Xeon 6975P-C).", "HSE06+rVV10 single point in our DFT code, started from r²SCAN+rVV10's, with searches for lower electronic states, 3 runs (48 atoms): 24 to 40 s each on one H100.", "single points in our DFT code, with searches for lower electronic states, by r²SCAN+rVV10 (47 atoms): 106 s on 16 vCPUs (Intel Xeon).", "HSE06+rVV10 single point in our DFT code, started from r²SCAN+rVV10's, with searches for lower electronic states, 2 runs (1 to 47 atoms): 10 to 26 s each on one H200.", "r²SCAN+rVV10 relaxation of the solid metal in our DFT code (1 atoms): 21 s on 8 vCPUs (AMD EPYC)."]}